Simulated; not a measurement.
{"material": "amorphous In₆₄Ga₂₃Hf₁₃ oxide", "nominal_atomic_percent": {"Ga": 8.97, "Hf": 5.07, "In": 24.95, "O": 61.01}, "how_its_cells_were_made": "The learned potential PET-MAD-S 1.6 cooled 6 melts of about 100 atoms (starting temperature 3300 to 3800 K) at 73 to 240 K/ps, with its pressure corrected to DFT's, to 45% of their starting temperature, and then to 300 K in a few ps. VASP, in r²SCAN+rVV10 without spin, then relaxed each glass's atoms and volume at 0 K. Springs kept the hot anions from pairing. So fast a quench leaves more disorder than a real glass has, and the composition may really crystallise or unmix.", "cells": 6, "density": {"method": "The volume that VASP's r²SCAN+rVV10 gave after the learned potential's quench.", "known_error": "It was 4% from the measured density (root mean square) in 45 oxide glasses and dense films.", "g_per_cm3": 6.92}, "thermal_conductivity": {"method": "Calculated by the harmonic theory of Allen and Feldman, in r²SCAN+rVV10 without spin, by our plane-wave PAW DFT code. That relaxed each cell's atoms again at its volume, to 0.003 eV/Å, and found its force constants by perturbation theory, at 500 eV and Γ. They were interpolated to 4×4×4 wavevectors, with the long-ranged forces of the Born charges. A mode's diffusivity sums its couplings to the others by the heat flux, and we gave that sum's delta function a Gaussian's standard deviation of 1 meV, which is four spacings of the lower half of the modes. The modes have Bose–Einstein statistics, and the structure is frozen at every temperature. Anharmonicity, the long free paths of sound waves, any electrons' heat and a film's interfaces are left out.", "known_error": "It usually reads low, and it failed its check on films. For about 55 bulk oxide glasses at room temperature, it gave a median 0.8 of the measured value, and 0.65 to 1.1 for eight in ten. About a quarter of those were measured as diffusivities, which we multiplied by our own heat capacities. For 19 oxide and nitride films the median was 0.8 too, but that range was 0.5 to 1.6, and it predicted the changes between one laboratory's films no better than assuming none. In–Zn and In–Ga–Zn oxides read 0.45 to 0.75, and no oxide of Hf or Zr could be checked. Other temperatures are nearly unchecked, and the cold values can be much lower still, as Si₃N₄'s was at 100 K.", "numerical_tests": "In tests on three to fourteen oxide cells each, other k-points, a higher cutoff or HSE06 moved the value at 300 K by under 2%. Twice the atoms moved Al₂O₃'s by 2%, and SiO₂'s by −1 ± 8%. VASP's force constants, with our own sum, agreed within 3% in two cells.", "at_300_k_w_per_m_k": 0.786, "its_standard_error_over_the_cells": 0.01, "by_cell_at_300_k_w_per_m_k": {"1": 0.798, "2": 0.726, "3": 0.813, "4": 0.785, "5": 0.828, "6": 0.766}, "thermal_diffusivity_at_300_k_mm2_per_s": 0.313, "by_temperature_w_per_m_k": {"100 K": 0.434, "150 K": 0.574, "200 K": 0.672, "250 K": 0.739, "300 K": 0.786, "400 K": 0.843, "500 K": 0.874, "600 K": 0.892}}, "minimum_thermal_conductivity": {"method": "Cahill and Pohl's formula, for comparison, with the speeds of sound from Voigt's averages of VASP's r²SCAN+rVV10 elastic constants. For those a learned potential proposed how the ions follow a strain.", "known_error": "For about 75 oxides and nitrides, the value at 300 K was a median 1.0 times the measured one, and 0.7 to 1.6 for eight in ten. Such cells' Young's moduli average about a fifth under the measured ones, so the speeds are probably a tenth low.", "longitudinal_and_transverse_speeds_km_per_s": [4.95, 2.49], "at_300_k_w_per_m_k": 0.9, "at_high_temperature_w_per_m_k": 1.0}, "thermodynamics": {"method": "Our harmonic sums over the same r²SCAN+rVV10 modes of our DFT code, at constant volume.", "known_error": "They weren't checked against measurements. They leave out anharmonicity, expansion, the glass transition and the configurational entropy.", "heat_capacity_j_per_g_k": {"100 K": 0.162, "150 K": 0.235, "200 K": 0.292, "250 K": 0.333, "300 K": 0.362, "400 K": 0.4, "500 K": 0.42, "600 K": 0.433}, "vibrational_entropy_at_300_k_j_per_k_and_mole_of_atoms": 21.7, "zero_point_energy_mev_per_atom": 63.2}, "vibrations": {"method": "Our sums over the same harmonic r²SCAN+rVV10 modes and Allen–Feldman diffusivities of our DFT code, with the cells pooled. A participation ratio is 1 where all atoms share a mode's energy equally.", "known_error": "They weren't checked against measurements. In four cells of various glasses, VASP's wavenumbers agreed within about 5 cm⁻¹ (root mean square). So small a cell describes the lowest band poorly, and overstates a localised mode's participation ratio.", "columns": ["per cent of the modes", "their mean diffusivity in mm²/s", "per cent of the conductivity at 300 K", "their mean participation ratio at Γ", "per cent of the infrared intensity at Γ, by the Born charges of every cell"], "by_wavenumber_per_cm": {"0 to 50": [2.0, 0.776, 6.3, 0.22, 0.3], "50 to 100": [9.2, 0.455, 16.9, 0.27, 1.1], "100 to 150": [11.8, 0.405, 18.9, 0.31, 2.3], "150 to 200": [9.8, 0.356, 13.5, 0.37, 4.6], "200 to 250": [8.6, 0.263, 8.4, 0.38, 6.4], "250 to 300": [7.5, 0.223, 5.9, 0.36, 9.3], "300 to 350": [6.6, 0.231, 5.1, 0.32, 10.8], "350 to 400": [6.2, 0.265, 5.2, 0.28, 13.6], "400 to 450": [6.2, 0.268, 4.9, 0.27, 14.4], "450 to 500": [6.2, 0.256, 4.3, 0.26, 11.7], "500 to 550": [6.3, 0.247, 3.9, 0.26, 8.8], "550 to 600": [5.8, 0.225, 3.0, 0.24, 5.6], "600 to 650": [5.2, 0.191, 2.0, 0.19, 4.5], "650 to 700": [4.1, 0.153, 1.1, 0.13, 3.5], "700 to 750": [2.7, 0.09, 0.4, 0.09, 1.9], "750 to 800": [1.2, 0.028, 0.0, 0.04, 0.7], "800 to 850": [0.5, 0.007, 0.0, 0.02, 0.4], "900 to 950": [0.1, 0.004, 0.0, 0.01, 0.1]}}, "dielectric_response": {"method": "Perturbation theory in r²SCAN+rVV10 by our DFT code, on a shifted 2×2×2 mesh, with the ions' part from the harmonic modes at Γ. One soft mode can dominate that part in a cell, so these are medians over every cell.", "known_error": "These weren't themselves checked against measurements. In 356 oxide cells both constants were a median 2% above those of a method in VASP, whose static constant erred by about 25% against measured oxides. That one was 1.6 to 1.8 times too high for five of nine films with much La or Zr, and only 0.4 to 0.6 of the four highest measured constants, those of Nb₂O₅, SrTa₂O₆, LaLuO₃ and a bismuth borate.", "electronic_dielectric_constant": 4.24, "static_dielectric_constant": 16.7, "mean_born_charges_e": {"Ga": 2.95, "Hf": 4.92, "In": 3.29, "O": -2.19}}, "notes_on_the_results": {"remarks": ["1 of the 6 melts showed Bragg peaks at first, and ended amorphous only when cooled again, faster."]}, "run_times": ["r²SCAN+rVV10 relaxation, perturbation theory with a field and Allen–Feldman sums in our DFT code, 6 runs (100 atoms): 644 to 978 s each on 16 vCPUs (AMD EPYC, Intel Xeon)."]}